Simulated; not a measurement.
{"formula": "CaAu2F8", "space_group": "P4/mcc", "property": "lattice thermal conductivity", "of": {"temperature_K": 600}, "method": {"name": "the phonons' Boltzmann equation with three-phonon, four-phonon and isotope scattering, and wave-like tunnelling between branches, on forces from r²SCAN", "program": "The DFT code, phono3py 4.13 and FourPhonon 1.3, with our own scripts for the force constants", "known_error": "In our tests near 300 K, some in PBEsol, crystals that were too anharmonic for this method or had imaginary modes came out at 0.3 to 4 times the measured value."}, "notes": ["The crystal is taken as perfectly ordered, and any mixing of its elements on one kind of site, as in a solid solution, would usually lower the conductivity, and greatly if their masses differ widely.", "Wavevectors q are in the reciprocal axes of the conventional cell.", "The values leave out spin–orbit coupling.", "The remaining notes are on the crystal's structure and ground state.", "In our tests on compounds of Rh, Ir, Pd, Pt or Au with oxygen or a halogen, the gap in r²SCAN was typically 30 to 50% narrower than HSE06's, which may itself be too wide."], "caution": "Some of these results are doubtful; see the notes after them.", "structure": {"cell": {"a": 5.806, "c": 10.513}, "sites": [["Ca", "2a", 0, 0, 0.25], ["Au", "4e", 0, 0.5, 0], ["F", "16n", 0.1417, 0.3072, 0.1278]], "relaxed_in": "r²SCAN", "starting_structure": "a guess, made by putting other elements into another crystal's structure, and relaxing or resizing it with learned potentials"}, "values": {"conductivity_W_per_m_K": null}, "ground_state": {"method": "r²SCAN", "program": "dft", "energy_above_hull_meV_per_atom": 0, "magnetic_order": "none"}, "notes_on_the_results": {"notes": ["The conductivity isn't settled, since at 600 K the calculated widths of its phonons are on average 11.5% of their frequencies, and we trust this perturbation theory only up to 8%. Without four-phonon scattering, whose calculated rates are unsure once they are so high, the mean width would be 5.6%. The fitted force constants give no imaginary phonon.", "The solution itself came to 0.95 W/(m K), as a mean over directions. That and the figures below may be far off, and count as no values. In our tests, crystals that were too anharmonic mostly came out at 0.4 to 0.9 times their measured conductivities, but CuI at 4 times. The force constants were fitted to the forces in 62 randomly displaced supercells, with Born charges found by perturbation theory with r²SCAN.", "By direction, the solution came to 0.82 W/(m K) in the plane of a and b, and 1.21 along c.", "The heat capacity is 2.44 MJ/(m³ K). In displacements as large as classical thermal motion's, the cubic forces are 24% of the harmonic ones. The strongest bonds set that figure, which says little of a loosely held atom. Over all the modes, most of which carry little heat, the phonons' widths are on average 11.5% of their frequencies, and would be 5.6% without four-phonon scattering. Four-phonon collisions make 26% of the scattering of those that carry the heat.", "Half of the heat is carried by phonons below 30 cm⁻¹, and nine tenths below 203, in a spectrum that reaches 641 and whose widest gap runs from 326 to 548. Half is carried by free paths of over 6.4 nm, in modes that hold 0.75% of the heat capacity. Half is carried by phonons that are faster than 1.6 km/s, and half by those that live longer than 4.2 ps. These medians follow whichever modes still carry the heat, so more scattering can raise them.", "By frequency, in steps of 50 cm⁻¹ from zero, the shares of the heat are 71, 10, 3, 5, 4 and 3%, with 3% above 300. By branch, counted from the lowest at each wavevector, the first 6 carry 22, 20, 22, 4, 4 and 1%, and the other 60 together 26%.", "These are the 8 modes with the largest shares of the heat on this mesh of 245 wavevectors, each with its number of equivalent wavevectors, its frequency, speed and lifetime, and their joint share: branch 3 at q = (0, 0, 1/5), ×2, 21 cm⁻¹, 3.2 km/s, 19 ps, 5.3%; branch 3 at q = (1/7, 0, 0), ×4, 21 cm⁻¹, 2.5 km/s, 10 ps, 5.1%; branch 3 at q = (1/7, 0, 1/5), ×8, 30 cm⁻¹, 2.7 km/s, 5.2 ps, 4.5%; branch 1 at q = (1/7, 0, 1/5), ×8, 18 cm⁻¹, 1.6 km/s, 13 ps, 4.1%; branch 2 at q = (1/7, 0, 1/5), ×8, 19 cm⁻¹, 1.8 km/s, 9.9 ps, 4.1%; branch 1 at q = (1/7, 0, 0), ×4, 13 cm⁻¹, 1.6 km/s, 18 ps, 3.6%; branch 2 at q = (1/7, 0, 0), ×4, 16 cm⁻¹, 1.8 km/s, 11 ps, 3.1%; branch 1 at q = (1/7, 1/7, 1/5), ×8, 21 cm⁻¹, 1.5 km/s, 9.0 ps, 2.3%. The modes nearest Γ also stand for the longer waves that the mesh misses, so their shares, and those of the lowest frequencies, depend on the mesh. The four-phonon rates are sampled at random, so the lifetime and share of a mode that is scattered mostly that way can be far off.", "It would be 26% higher without four-phonon scattering, the same with one isotope of each element, and the same by relaxation times. Tunnelling between modes gives 48% of it, or 0.45 W/(m K), which is left out of the shares of the heat above. Our own correction for the longest sound waves, which phono3py's mesh samples poorly, gives 8% of the conductivity. In grains of 100 nm, whose walls scatter every phonon, it is 0.89 W/(m K), or 94% as much. That includes 0.46 W/(m K) of tunnelling, which was calculated again with the walls' scattering added to the modes' widths. Of the heat in those grains, tunnelling aside, half is carried below 33 cm⁻¹ and nine tenths below 220, and the lowest three branches carry 60%. With tunnelling, the conductivity within such a grain is 0.77 W/(m K) along a, 0.77 along b and 1.13 along c. Tunnelling isn't calculated again for the mean values without four-phonon scattering and with one isotope of each element, but is held at 0.45 W/(m K).", "By the fitted force constants, the lowest optical mode at Γ is 50 cm⁻¹, with 92% of its kinetic energy on F; and the lowest mode of the waves that double the cell, at M, is 24 cm⁻¹, moving the atoms mostly perpendicular to c, with 74% of its kinetic energy on Au and 26% on F. Under 40 cm⁻¹ the fit can be off by tens of cm⁻¹, and can hide a weak instability. A mode can be low because its atoms are heavy, so these shares needn't show which atom is held most loosely.", "At 600 K its phonons are strongly damped. Heat then also shifts their frequencies, which is left out, and can change the value by a third or more.", "A separate calculation of its harmonic spectrum, by frozen waves, found no imaginary mode at its own wavevectors."]}, "run_times": {"this_property": ["Drawing of randomly displaced supercells: 2 s on 4 vCPUs (Intel Xeon).", "r²SCAN single point, 52 runs: from 9 s (88 atoms, 2 k-points) to 43 s (110 atoms, 6 k-points) on 16 vCPUs, summing to 16 min.", "r²SCAN single point, 14 runs: from 17 s (66 atoms, 2 k-points) to 26 s (110 atoms, 1 k-point) on 4 vCPUs (AMD EPYC), summing to 5.0 min.", "r²SCAN DFPT permittivity and Born charges with their ground state (22 atoms, 75 k-points, further k-points of its own for the field's response): 27 s on 16 vCPUs (AMD EPYC).", "phono3py and FourPhonon, phonon Boltzmann transport with three-phonon scattering and randomly sampled four-phonon processes, after a fit of force constants to given forces (22 atoms, 245 three-phonon q-points): 3.6 min on 16 vCPUs (AMD EPYC).", "Together these used 5.8 vCPU-hours."]}}